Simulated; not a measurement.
{"property": "adsorption energy", "adsorbate": "BuOH", "adsorbate_name": "butanol", "adsorbate_formula": "C4H10O", "surface": "Ru(0001), with a full layer of H in fcc hollows", "series": ["Adsorption of water and the alcohols, ROH, on Ru(0001), with a full layer of H in fcc hollows, changing the group R", "Adsorption of butyl compounds, BuX, on Ru(0001), with a full layer of H in fcc hollows, changing the head group X", "Adsorption of BuOH on Ru(0001), changing how the surface is ended"], "definition": "The energy of the slab with one adsorbate, less those of the relaxed clean slab and the free adsorbate, so that a negative one means binding. It has no zero-point, thermal or spin–orbit term.", "method": "Plane-wave PAW DFT, with a dipole correction and Gaussian smearing of 0.2 eV, extrapolated to none. r²SCAN+rVV10 relaxed the slabs at a cutoff of 570 eV with a shifted 2×2 mesh, and their energies are single points with a shifted 3×3 mesh. rev-vdW-DF2 and vdW-DF2 each relaxed the lowest structure and its references again, with no search of its own (so a looser form may be lower in it) and with the slab scaled to its own lattice, at 510 eV (570 for vdW-DF2). The free adsorbate is in a box, at Γ with 0.01 eV of smearing, relaxed from a conformer that the learned potential OrbMol chose. The DFT code's cutoffs are the middle of a smooth edge, and its single points have its search for lower electronic states. The slab's runs have no spin.", "slab": "The slab was cut from the bulk crystal, with 4 atomic layers. The lowest 2 are held at the bulk's places. Its cell has 64 Ru and 16 H, and one adsorbate on one side, which is 0.99 per nm².", "search": "The learned potential PET-MAD with D3 and another learned potential proposed poses from 240 starts and 48 further moves. DFT took a few steps in 10 trials, and went on to relax 4. The search was for the whole molecule, and didn't look for its reactions, whose products may lie much lower. Starts were put in contact, so a barrier may lie between the gas and a structure here.", "known_errors": "This sort of face wasn't checked against measurements. On others r²SCAN+rVV10 mostly bound small adsorbates too strongly, with mean errors of 23% for atoms, radicals and CO on bare metals, 31% for other molecules there and 41% on bare conducting compounds. Against the RPA on its own structures, on Cu, Ru, Mo and TiN, r²SCAN+rVV10 bound molecules more strongly by 0.42 eV on average (44%, in 38 cases), and atoms and radicals by 0.45 eV (12%, in 17). rev-vdW-DF2 did so by 21% and 13%. In 70 random cases, two searches that were at least as thorough as this one differed by over 0.05 eV in five (by up to 1.2 eV, or about 50%), and in a sixth only one of them found a minimum with the molecule whole. So a lower structure is missed in a few per cent or more. In 25 cases, 1.3 to 2 times the area moved the energy by 0.02 eV on average (1%), and 0.19 at most. On ten metallic faces two more held layers moved CO's and O's energies by 0.06 eV on average (2%), and by 0.13 at most.", "adsorption_energy_eV": {"r²SCAN+rVV10": -0.56, "rev-vdW-DF2": -0.47, "vdW-DF2": -0.44}, "agreement": "The 3 functionals agree on the sign. They span 0.12 eV, or 21% of r²SCAN+rVV10's value.", "log10_of_the_desorption_rate_per_s": {"about": "Only an estimate, which takes the binding energy for the barrier. Its prefactor of 1e16 per second is assumed, and could be off by two or three powers of ten. Each 0.1 eV of error in the energy is about another, and r²SCAN+rVV10 mostly binds too strongly, so the true rate is probably higher, and may lie outside the range. A reaction may come first.", "150 °C": {"r²SCAN+rVV10": 9, "range_over_the_functionals": [9, 11]}, "300 °C": {"r²SCAN+rVV10": 11, "range_over_the_functionals": [11, 12]}}, "in_r²SCAN+rVV10": {"geometry": {"about": "A bond here is a distance within 0.4 Å of the sum of two covalent radii, or 0.3 Å with H.", "binding": "No atom of it is within bonding distance of the surface, and it has no ordinary hydrogen bond.", "pair_that_comes_nearest_to_a_bond_ang": {"adsorbate H to surface Ru": 2.94}, "height_of_its_lowest_O_over_the_outermost_Ru_ang": 3.32, "largest_move_in_the_slab_but_for_H_ang": {"Ru": 0.01}, "shortest_distance_to_its_periodic_images_ang": 4.47}, "parts_of_the_energy_eV": {"straining_the_slab": 0.01, "straining_the_adsorbate": 0.02, "between_its_periodic_images_without_the_slab": -0.01, "joining_the_two_in_those_shapes": -0.58}, "rVV10's_term_within_the_whole_eV": -0.4, "bader_charges_e": {"net_on_the_adsorbate's_atoms": -0.01}, "dipole_of_the_free_adsorbate_debye": 1.44, "work_function_clean_and_covered_eV": [5.08, 4.77], "d_band_centre_of_the_clean_site_from_the_fermi_level_eV": {"Ru": -1.82}, "other_relaxed_structures": [{"binding": "No atom of it is within bonding distance of the surface, and it has no ordinary hydrogen bond.", "energy_from_the_same_zero_eV": -0.53}], "structure": {"about": "In Å, from the slab's nearest atom, with z along the outward normal.", "cell_ang": [[10.788, 0.0, 0.0], [-5.394, 9.343, 0.0], [0.0, 0.0, 28.0]], "adsorbate": ["C 3.25 -3.84 3.15", "C 1.95 -3.06 3.04", "C 2.19 -1.57 2.83", "C 0.90 -0.78 2.69", "O 1.23 0.55 2.31", "H 3.84 -3.51 4.01", "H 3.06 -4.91 3.26", "H 3.86 -3.70 2.26", "H 1.34 -3.21 3.94", "H 1.36 -3.44 2.20", "H 2.78 -1.15 3.66", "H 2.78 -1.42 1.93", "H 0.27 -1.26 1.92", "H 0.34 -0.79 3.63", "H 0.42 1.06 2.25"], "nearest_atoms_of_the_slab": ["H 0.00 0.00 0.00", "H 2.75 0.00 0.01", "H 1.38 -2.33 0.01", "H 4.09 -2.33 0.01", "H 2.72 -4.67 0.02", "H -1.32 -2.33 0.02", "H 1.38 2.37 0.02", "H 0.03 -4.66 0.02", "H 5.43 -4.67 0.02", "Ru 2.73 -1.55 -1.02", "Ru 0.03 -1.55 -1.02", "H -1.31 2.34 0.03", "Ru 1.38 -3.88 -1.01", "Ru 4.07 -3.88 -1.02", "Ru 1.38 0.79 -1.01", "H 5.42 0.01 0.02", "Ru -1.32 0.79 -1.01", "H -2.66 0.01 0.02", "Ru 0.03 3.12 -1.01", "Ru 4.07 0.79 -1.01"]}}, "as_the_other_functionals_relaxed_it": {"rev-vdW-DF2": {"lattice_longer_by_percent": 0.5, "distance_from_its_H_to_Ru_ang": 3.01}, "vdW-DF2": {"lattice_longer_by_percent": 3.6, "distance_from_its_H_to_Ru_ang": 3.17}}, "orbital_levels_from_the_vacuum_eV": {"about": "An empty level within 1.2 eV of the vacuum is left out.", "r²SCAN+rVV10": {"free_adsorbate": {"highest_filled": -6.48}}}, "runs_below": "They are those on the slab with its adsorbate, and any that ran out of memory. The references' had like inputs, and are left out with their warnings. The first steps were stopped after six on purpose, which the DFT code can call a failure.", "run_times": ["relaxations with a learned potential, and not DFT (95 atoms): 27 s on one shared H100.", "search for poses with the learned potential PET-MAD-S 1.6.0 and D3 (95 atoms): 1,156 s on 16 vCPUs (AMD EPYC).", "r²SCAN+rVV10 first steps from several poses in the DFT code, 3 runs (95 atoms): 846 to 1,282 s each on 8 vCPUs (AMD EPYC, Intel Xeon).", "r²SCAN+rVV10 relaxation, 4 runs (95 atoms): 94 to 804 s each on 8 vCPUs (AMD EPYC).", "r²SCAN+rVV10 single point, 4 runs (95 atoms): 327 to 1,037 s each on 8 vCPUs (AMD EPYC, Intel Xeon).", "rev-vdW-DF2 relaxation (95 atoms): 208 s on 8 vCPUs (AMD EPYC).", "rev-vdW-DF2 single point (95 atoms): 101 s on 8 vCPUs (AMD EPYC).", "vdW-DF2 relaxation (95 atoms): 586 s on 8 vCPUs (AMD EPYC).", "vdW-DF2 single point (95 atoms): 128 s on 8 vCPUs (AMD EPYC)."]}